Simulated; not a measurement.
{"formula": "Au5GeBi", "space_group": "P4/mmm", "property": "plasma frequency and Fermi velocity", "method": {"name": "r²SCAN", "program": "The DFT code and BoltzTraP2 26.3.1", "known_error": "In our tests on 28 metals, its plasma frequencies missed the measured ones by 13% in the median and were mostly too high, most of all in the magnets Fe and FeSn, at 1.7 and 2.6 times the measured."}, "notes": ["BoltzTraP2 interpolated the bands from 2208 irreducible k-points. The sums over the Fermi surface are at 300 K, without spin–orbit coupling. The plasma frequency is Drude's, unscreened. All electrons are taken to have one mean free path λ, which isn't calculated. Correlations that make electrons heavier are left out."], "values": {"plasma_frequency_eV": 5.42, "rms_fermi_velocity_1e5_m_per_s": 7.34, "resistivity_times_mean_free_path_1e-16_ohm_m2": 13.2, "lowest_plasma_frequency_eV": 4.81, "highest_plasma_frequency_eV": 5.7, "resistivity_times_mean_free_path_along_best_axis_1e-16_ohm_m2": 12.0, "resistivity_times_mean_free_path_along_worst_axis_1e-16_ohm_m2": 16.5}, "structure": {"cell": {"a": 4.094, "c": 8.586}, "sites": [["Au", "1a", 0, 0, 0], ["Au", "4i", 0, 0.5, 0.2451], ["Ge", "1c", 0.5, 0.5, 0], ["Bi", "1b", 0, 0, 0.5]], "relaxed_in": "r²SCAN", "starting_structure": "a calculated one from the Alexandria database"}, "ground_state": {"method": "r²SCAN", "program": "dft", "energy_above_hull_meV_per_atom": 147, "magnetic_order": "none"}, "notes_on_the_results": {"notes": ["The plasma frequency is 5.70 eV in the ab plane and 4.81 along c, with a root mean square of 5.42. On their own k-mesh, these sums have 0.43 states per eV and atom at the Fermi level.", "The resistivity times λ is 12.0 × 10⁻¹⁶ Ω m² in the ab plane and 16.5 along c, with a harmonic mean of 13.2."]}, "run_times": {"this_property": ["r²SCAN single point with band energies, 2 runs (7 atoms, 294 k-points): 16 s (bands at 65 k-points) and 16 s (bands at 147 k-points) on 4 vCPUs (AMD EPYC).", "r²SCAN single point with band energies, 8 runs (7 atoms, 294 k-points): from 8 s (bands at 354 k-points) to 23 s (bands at 320 k-points) on 16 vCPUs (AMD EPYC), summing to 2.2 min.", "BoltzTraP2, band interpolation and Boltzmann transport, 5 runs (7 atoms, 6 bands): from 11 s (65 irreducible k-points) to 56 s (2,208 irreducible k-points) on 4 vCPUs (AMD EPYC), summing to 2.1 min.", "Together these used 45 vCPU-minutes."]}}